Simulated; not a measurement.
{"formula": "B8O", "space_group": "Cm", "property": "lattice thermal conductivity", "of": {"temperature_K": 600}, "method": {"name": "the phonons' Boltzmann equation with three-phonon, four-phonon and isotope scattering, and wave-like tunnelling between branches, on forces from r²SCAN", "program": "The DFT code, phono3py 4.13 and FourPhonon 1.3, with our own scripts for the force constants", "known_error": "In our test of r²SCAN near 300 K on 44 crystals that are bonded in three dimensions, it lay typically 13% above single crystals' measured values and 50% above polycrystals', and one in ten was off by a factor of 2."}, "notes": ["The conductivity is a mean over directions, for the perfect lattice as it is at 0 K, whether or not that survives to this temperature.", "The force constants were fitted to the forces in 142 randomly displaced supercells, with Born charges found by perturbation theory with r²SCAN.", "The strongest bonds set the cubic forces' share, which says little of a loosely held atom.", "The carriers' medians are weighted by the heat that each mode carries, and that of the free path needn't be the product of the other two. These medians follow whichever modes still carry the heat, so more scattering can raise them.", "Branches are counted from the lowest at each wavevector.", "The phonons' mesh has 350 wavevectors, and a listed mode's share of the heat is that of all its equivalent wavevectors together. The modes nearest Γ also stand for the longer waves that the mesh misses, so their shares, and those of the lowest frequencies, depend on the mesh.", "Tunnelling between branches is in the conductivity, and is left out of the shares of the heat and of the medians.", "An element's sites are numbered in the order in which the structure lists them.", "Wavevectors q are in the reciprocal axes of the conventional cell.", "The remaining notes are on the crystal's structure and ground state.", "The gap in r²SCAN is typically 20 to 30% too narrow, by our tests."], "values": {"conductivity_W_per_m_K": 38, "conductivity_by_axis_W_per_m_K": {"a": 44, "b": 38, "c": 32}, "isotopically_pure_conductivity_W_per_m_K": 40, "conductivity_in_100_nm_grains_W_per_m_K": 19, "conductivity_by_axis_within_one_100_nm_grain_W_per_m_K": {"a": 22, "b": 20, "c": 16}, "frequency_below_which_heat_is_carried_in_100_nm_grains_cm-1": {"50%": 224, "90%": 461}, "percent_of_heat_by_the_lowest_three_branches_in_100_nm_grains": 63, "lattice_thermal_diffusivity_mm2_per_s": 8.9, "isochoric_heat_capacity_MJ_per_m3_K": 4.3, "heat_carriers": {"median_free_path_nm": 100, "median_speed_km_per_s": 8.1, "median_lifetime_ps": 12, "percent_of_heat_capacity_that_carries_half_the_heat": 0.46}, "frequency_below_which_heat_is_carried_cm-1": {"50%": 161, "90%": 379}, "percent_of_heat_by_frequency_cm-1": {"0 to 100": 15, "100 to 150": 28, "150 to 200": 22, "200 to 250": 13, "250 to 300": 7, "300 to 350": 3, "350 to 400": 3, "400 to 450": 3, "450 to 500": 2, "over 500": 3}, "percent_of_heat_by_branch": {"1": 25, "2": 31, "3": 24, "4": 4, "5": 4, "6": 1, "7 to 81": 12}, "modes_that_carry_the_most_heat": [{"branch": 1, "at": "q = (1/5, 0, 0)", "equivalent_wavevectors": 2, "frequency_cm-1": 70, "speed_km_per_s": 8.6, "lifetime_ps": 72, "percent_of_heat": 2.9}, {"branch": 2, "at": "q = (1/5, 0, 0)", "equivalent_wavevectors": 2, "frequency_cm-1": 70, "speed_km_per_s": 8.6, "lifetime_ps": 70, "percent_of_heat": 2.8}, {"branch": 3, "at": "q = (1/5, 1/7, 0)", "equivalent_wavevectors": 4, "frequency_cm-1": 161, "speed_km_per_s": 13, "lifetime_ps": 16, "percent_of_heat": 2.6}, {"branch": 3, "at": "q = (0, 0, 1/5)", "equivalent_wavevectors": 2, "frequency_cm-1": 109, "speed_km_per_s": 14, "lifetime_ps": 25, "percent_of_heat": 2.4}, {"branch": 3, "at": "q = (0, 1/7, 0)", "equivalent_wavevectors": 2, "frequency_cm-1": 124, "speed_km_per_s": 13, "lifetime_ps": 21, "percent_of_heat": 2.4}, {"branch": 2, "at": "q = (0, 0, 1/5)", "equivalent_wavevectors": 2, "frequency_cm-1": 68, "speed_km_per_s": 8.6, "lifetime_ps": 59, "percent_of_heat": 2.3}, {"branch": 3, "at": "q = (1/5, 0, 0)", "equivalent_wavevectors": 2, "frequency_cm-1": 111, "speed_km_per_s": 13, "lifetime_ps": 24, "percent_of_heat": 2.3}, {"branch": 3, "at": "q = (1/5, 0, −1/5)", "equivalent_wavevectors": 2, "frequency_cm-1": 119, "speed_km_per_s": 13, "lifetime_ps": 25, "percent_of_heat": 2.3}], "heat_capacity_weighted_anharmonic_linewidth_percent_of_frequency": 0.45, "cubic_forces_at_classical_thermal_displacements_percent_of_harmonic": 16, "four_phonon_percent_of_heat_carrying_phonons_scattering": 3, "tunnelling_percent_of_conductivity": 2}, "structure": {"cell": {"a": 8.77, "b": 5.301, "c": 9.117, "beta": 110.2}, "sites": [["B", "2a", 0, 0, 0], ["B", "2a", 0.0739, 0, 0.655], ["B", "2a", 0.2031, 0, 0.9864], ["B", "2a", 0.3724, 0, 0.1438], ["B", "2a", 0.4973, 0, 0.4758], ["B", "2a", 0.5792, 0, 0.1527], ["B", "2a", 0.7053, 0, 0.4829], ["B", "2a", 0.8664, 0, 0.6534], ["B", "4b", 0.0023, 0.2204, 0.2065], ["B", "4b", 0.0751, 0.2609, 0.9216], ["B", "4b", 0.0768, 0.2349, 0.4134], ["B", "4b", 0.2022, 0.1659, 0.8186], ["B", "4b", 0.2068, 0.3305, 0.3138], ["B", "4b", 0.3672, 0.3344, 0.8245], ["B", "4b", 0.3714, 0.1698, 0.3094], ["B", "4b", 0.4949, 0.2373, 0.7179], ["O", "2a", 0.1029, 0, 0.5047], ["O", "2a", 0.4654, 0, 0.6264], ["O", "2a", 0.6107, 0, 0.0067]], "relaxed_in": "r²SCAN", "starting_structure": "a calculated one from the Materials Project"}, "ground_state": {"method": "r²SCAN", "program": "dft", "energy_above_hull_meV_per_atom": 20, "magnetic_order": "none"}, "notes_on_the_results": {"notes": ["The conductivity would be 4% higher without four-phonon scattering, and unchanged in the relaxation-time approximation.", "Our own correction for the longest sound waves, which phono3py's mesh samples poorly, gives 17% of the conductivity.", "The grains' walls are taken to scatter every phonon. The conductivity in grains includes 0.94 W/(m K) of tunnelling, which was calculated again with the walls' scattering added to the modes' widths. The values by axis within one grain include tunnelling.", "By the fitted force constants, the lowest optical mode at Γ is 248 cm⁻¹, moving the atoms mostly along b, with 89% of its kinetic energy on B (14% on B9) and 11% on O; and the lowest mode of the waves that double the cell, at q = (0, 0, 1/2), is 132 cm⁻¹, moving the atoms mostly along b, with 83% of its kinetic energy on B (11% on B14 and 11% on B16) and 17% on O. A mode can be low because its atoms are heavy, so these shares needn't show which atom is held most loosely.", "A separate calculation of its harmonic spectrum, by frozen waves, found no imaginary mode at its own wavevectors."]}, "run_times": {"this_property": ["Drawing of randomly displaced supercells: 9 s on 4 vCPUs (Intel Xeon).", "r²SCAN single point, 128 runs: from 8 s (81 atoms, 6 k-points) to 94 s (135 atoms, 4 k-points) on 4 vCPUs, summing to 50 min.", "r²SCAN single point, 18 runs: from 5 s (135 atoms, 4 k-points) to 23 s (135 atoms, 6 k-points) on 16 vCPUs, summing to 3.3 min.", "r²SCAN DFPT permittivity and Born charges with their ground state (27 atoms, 75 k-points, further k-points of its own for the field's response): 45 s on 4 vCPUs (Intel Xeon 6975P-C).", "phono3py and FourPhonon, phonon Boltzmann transport with three-phonon scattering and randomly sampled four-phonon processes, after a fit of force constants to given forces (27 atoms, 350 three-phonon q-points): 32 min on 16 vCPUs (AMD EPYC).", "Together these used 13 vCPU-hours."]}}